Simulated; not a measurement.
{"formula": "PrOs4As12", "space_group": "Im-3", "property": "Bader charges", "method": {"name": "r²SCAN, with Bader's analysis of the density", "program": "our DFT code", "known_error": "In our tests on ten compounds of lanthanides with 4f in the core, our DFT code's charge on the lanthanide was 0.03 to 0.08 e higher than VASP's, and no other element's differed by more."}, "notes": ["A Bader charge is not an oxidation state: in a salt it's usually smaller, and in an alloy it also counts how the atoms share the space.", "Our own script averages the atoms' charges, and gives any maximum of the density on a bond between two like atoms of a non-metal or metalloid to those atoms.", "Electrons between the atoms, as in an electride, count as an atom's unless the density has a maximum there.", "The values leave out spin–orbit coupling.", "The remaining notes are on the crystal's structure and ground state.", "Pr is calculated as trivalent, with its 4f electrons held in the core, so their moment and levels are left out. Its PAW file is pslibrary's, regenerated with an added f projector that was set by agreement with VASP.", "The ground state's values with spin–orbit coupling are our DFT code's without it, plus the changes that VASP finds in r²SCAN, since our DFT code can't add it with our PAW files that hold 4f electrons in the core."], "values": {"mean_charges_e": {"Pr": 1.75, "Os": -0.13, "As": -0.1}, "mean_basin_volumes_Å3": {"Pr": 19.8, "Os": 18.3, "As": 18.5}}, "structure": {"cell": {"a": 8.572}, "sites": [["Pr", "2a", 0, 0, 0], ["Os", "8c", 0.25, 0.25, 0.25], ["As", "24g", 0, 0.149, 0.3486]], "relaxed_in": "r²SCAN", "starting_structure": "a calculated one from the Open Quantum Materials Database"}, "ground_state": {"method": "r²SCAN", "program": "our DFT code", "energy_above_hull_meV_per_atom": 0, "magnetic_order_without_4f_moments": "none"}, "run_times": {"this_property": ["Our DFT code, r²SCAN single point with Bader charges (17 atoms, 256 k-points): 32 s on 4 vCPUs (AMD EPYC)."]}}